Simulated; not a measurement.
{"material": "amorphous Si₈₈Zr₁₂ oxynitride with 46% N", "nominal_atomic_percent": {"N": 28.48, "O": 33.44, "Si": 33.51, "Zr": 4.57}, "how_its_cells_were_made": "The learned potential PET-MAD-S 1.6 cooled 6 melts of about 99 atoms (starting temperature 3700 to 4300 K) at 81 to 95 K/ps, with its pressure corrected to DFT's, to 45% of their starting temperature, and then to 300 K in a few ps. VASP, in r²SCAN+rVV10 without spin, then relaxed each glass's atoms and volume at 0 K. Springs kept the hot anions from pairing. So fast a quench leaves more disorder than a real glass has, and the composition may really crystallise or unmix.", "cells": 6, "density": {"method": "The volume that VASP's r²SCAN+rVV10 gave after the learned potential's quench.", "known_error": "It was 4% from the measured density (root mean square) in 45 oxide glasses and dense films.", "g_per_cm3": 3.16}, "thermal_conductivity": {"method": "Calculated by the harmonic theory of Allen and Feldman, in r²SCAN+rVV10 without spin, by our plane-wave PAW DFT code. That relaxed each cell's atoms again at its volume, to 0.003 eV/Å, and found its force constants by perturbation theory, at 500 eV and Γ. They were interpolated to 4×4×4 wavevectors, with the long-ranged forces of the Born charges. A mode's diffusivity sums its couplings to the others by the heat flux, and we gave that sum's delta function a Gaussian's standard deviation of 1.5 to 1.7 meV, which is four spacings of the lower half of the modes. The modes have Bose–Einstein statistics, and the structure is frozen at every temperature. Anharmonicity, the long free paths of sound waves, any electrons' heat and a film's interfaces are left out.", "known_error": "It usually reads low, and it failed its check on films. For about 55 bulk oxide glasses at room temperature, it gave a median 0.8 of the measured value, and 0.65 to 1.1 for eight in ten. About a quarter of those were measured as diffusivities, which we multiplied by our own heat capacities. For 19 oxide and nitride films the median was 0.8 too, but that range was 0.5 to 1.6, and it predicted the changes between one laboratory's films no better than assuming none. In–Zn and In–Ga–Zn oxides read 0.45 to 0.75, and no oxide of Hf or Zr could be checked. Other temperatures are nearly unchecked, and the cold values can be much lower still, as Si₃N₄'s was at 100 K.", "numerical_tests": "In tests on three to fourteen oxide cells each, other k-points, a higher cutoff or HSE06 moved the value at 300 K by under 2%. Twice the atoms moved Al₂O₃'s by 2%, and SiO₂'s by −1 ± 8%. VASP's force constants, with our own sum, agreed within 3% in two cells.", "at_300_k_w_per_m_k": 1.04, "its_standard_error_over_the_cells": 0.02, "by_cell_at_300_k_w_per_m_k": {"1": 1.05, "2": 1.02, "3": 1.05, "4": 0.982, "5": 1.04, "6": 1.12}, "thermal_diffusivity_at_300_k_mm2_per_s": 0.514, "by_temperature_w_per_m_k": {"100 K": 0.435, "150 K": 0.657, "200 K": 0.822, "250 K": 0.947, "300 K": 1.04, "400 K": 1.17, "500 K": 1.25, "600 K": 1.31}}, "minimum_thermal_conductivity": {"method": "Cahill and Pohl's formula, for comparison, with the speeds of sound from Voigt's averages of VASP's r²SCAN+rVV10 elastic constants. For those a learned potential proposed how the ions follow a strain.", "known_error": "For about 75 oxides and nitrides, the value at 300 K was a median 1.0 times the measured one, and 0.7 to 1.6 for eight in ten. Such cells' Young's moduli average about a fifth under the measured ones, so the speeds are probably a tenth low.", "longitudinal_and_transverse_speeds_km_per_s": [7.7, 4.39], "at_300_k_w_per_m_k": 1.3, "at_high_temperature_w_per_m_k": 1.7}, "thermodynamics": {"method": "Our harmonic sums over the same r²SCAN+rVV10 modes of our DFT code, at constant volume.", "known_error": "They weren't checked against measurements. They leave out anharmonicity, expansion, the glass transition and the configurational entropy.", "heat_capacity_j_per_g_k": {"100 K": 0.193, "150 K": 0.33, "200 K": 0.451, "250 K": 0.555, "300 K": 0.642, "400 K": 0.772, "500 K": 0.858, "600 K": 0.916}, "vibrational_entropy_at_300_k_j_per_k_and_mole_of_atoms": 12.4, "zero_point_energy_mev_per_atom": 104.0}, "vibrations": {"method": "Our sums over the same harmonic r²SCAN+rVV10 modes and Allen–Feldman diffusivities of our DFT code, with the cells pooled. A participation ratio is 1 where all atoms share a mode's energy equally.", "known_error": "They weren't checked against measurements. In four cells of various glasses, VASP's wavenumbers agreed within about 5 cm⁻¹ (root mean square). So small a cell describes the lowest band poorly, and overstates a localised mode's participation ratio.", "columns": ["per cent of the modes", "their mean diffusivity in mm²/s", "per cent of the conductivity at 300 K", "their mean participation ratio at Γ", "per cent of the infrared intensity at Γ, by the Born charges of every cell"], "by_wavenumber_per_cm": {"0 to 100": [2.9, 1.12, 10.6, 0.18, 0.3], "100 to 200": [10.4, 0.74, 24.2, 0.38, 1.0], "200 to 300": [12.6, 0.597, 22.0, 0.45, 2.1], "300 to 400": [13.0, 0.5, 17.1, 0.46, 3.9], "400 to 500": [11.8, 0.412, 11.1, 0.45, 8.1], "500 to 600": [8.2, 0.345, 5.4, 0.39, 7.0], "600 to 700": [7.2, 0.307, 3.4, 0.32, 7.1], "700 to 800": [7.9, 0.234, 2.3, 0.28, 10.9], "800 to 900": [6.9, 0.211, 1.4, 0.22, 18.7], "900 to 1000": [7.4, 0.194, 1.0, 0.18, 20.0], "1000 to 1100": [6.7, 0.251, 0.9, 0.2, 13.1], "1100 to 1200": [4.2, 0.246, 0.4, 0.12, 6.4], "1200 to 1300": [0.9, 0.102, 0.0, 0.04, 1.1], "1300 to 1400": [0.1, 0.021, 0.0, 0.02, 0.1], "1400 to 1500": [0.1, 0.025, 0.0, 0.02, 0.2]}}, "dielectric_response": {"method": "Perturbation theory in r²SCAN+rVV10 by our DFT code, on a shifted 2×2×2 mesh, with the ions' part from the harmonic modes at Γ. One soft mode can dominate that part in a cell, so these are medians over every cell.", "known_error": "These weren't themselves checked against measurements. In 356 oxide cells both constants were a median 2% above those of a method in VASP, whose static constant erred by about 25% against measured oxides. That one was 1.6 to 1.8 times too high for five of nine films with much La or Zr, and only 0.4 to 0.6 of the four highest measured constants, those of Nb₂O₅, SrTa₂O₆, LaLuO₃ and a bismuth borate.", "electronic_dielectric_constant": 3.49, "static_dielectric_constant": 8.75, "mean_born_charges_e": {"N": -2.33, "O": -1.98, "Si": 3.34, "Zr": 4.54}}, "run_times": ["r²SCAN+rVV10 relaxation, perturbation theory with a field and Allen–Feldman sums in our DFT code, 6 runs (97 to 105 atoms): 335 to 495 s each on 16 vCPUs (AMD EPYC)."]}